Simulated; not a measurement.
{"formula": "C22H26F4I2N4O2", "space_group": "P-1", "property": "band gap under pressure", "method": {"name": "r²SCAN+rVV10, from cells of slightly less and more volume with the shape and atoms relaxed, at 0 K", "program": "dft", "known_error": "In our tests of r²SCAN on nine mostly stiff crystals without moments, the gap's dE/d ln V was on average 1.0 eV from the measured one and its dE/dP 7 meV per GPa, though a soft crystal's error per GPa can be many times that."}, "notes": ["Its molecules, chains or layers are only weakly bound to one another, so the modulus, and any slope per GPa, is rough.", "The slopes leave out spin–orbit coupling, which can change them.", "The remaining notes are on the crystal's structure and ground state.", "In a crystal of molecules, the gap in r²SCAN+rVV10 was typically 35 to 45% narrower than by G₀W₀ in our tests.", "With spin–orbit coupling a gap in r²SCAN+rVV10 is usually too narrow, so it needn't be nearer the real one than the gap without."], "values": {"gap_slope_with_pressure_meV_per_GPa": -185, "gap_slope_with_log_volume_eV": 2.43, "least_direct_gap_slope_with_log_volume_eV": 2.54, "hydrostatic_bulk_modulus_GPa": 13.1}, "structure": {"cell": {"a": 4.834, "b": 5.032, "c": 24.199, "alpha": 86.18, "beta": 83.94, "gamma": 88.53}, "sites": [["C", "2i", 0.0275, 0.5105, 0.3841], ["C", "2i", 0.0553, 0.0962, 0.9756], ["C", "2i", 0.1467, 0.2436, 0.4038], ["C", "2i", 0.2223, 0.7886, 0.2081], ["C", "2i", 0.2708, 0.3103, 0.6848], ["C", "2i", 0.3164, 0.2642, 0.4528], ["C", "2i", 0.3014, 0.5757, 0.1758], ["C", "2i", 0.3682, 0.5663, 0.7671], ["C", "2i", 0.3593, 0.8232, 0.2544], ["C", "2i", 0.4145, 0.9927, 0.4755], ["C", "2i", 0.4313, 0.3581, 0.7323], ["H", "2i", -0.0241, 0.1052, 0.4154], ["H", "2i", 0.0603, 0.9256, 0.1958], ["H", "2i", 0.0968, 0.3975, 0.5815], ["H", "2i", 0.1929, 0.651, 0.3694], ["H", "2i", 0.1871, 0.7096, 0.6698], ["H", "2i", 0.192, 0.3647, 0.4861], ["H", "2i", 0.2031, 0.7101, 0.7591], ["H", "2i", 0.2026, 0.5446, 0.1386], ["H", "2i", 0.2776, 0.1576, 0.3695], ["H", "2i", 0.2329, 0.8678, 0.4882], ["H", "2i", 0.308, 0.9886, 0.2803], ["H", "2i", 0.4964, 0.3906, 0.4401], ["H", "2i", 0.4636, 0.1069, 0.5583], ["O", "2i", 0.2524, 0.0822, 0.6691], ["N", "2i", 0.1449, 0.5212, 0.6607], ["N", "2i", 0.4978, 0.5987, 0.812], ["I", "2i", 0.2506, 0.8833, 0.9049], ["F", "2i", 0.1572, 0.7521, 0.0412], ["F", "2i", 0.2427, 0.2555, 0.9927]], "relaxed_in": "r²SCAN+rVV10", "starting_structure": "a measured one from the Crystallography Open Database"}, "ground_state": {"method": "r²SCAN+rVV10", "program": "dft", "energy_above_hull_meV_per_atom": 264, "band_gap_eV": 3.28, "band_gap_with_spin_orbit_eV": 3.06, "magnetic_order": "none"}, "notes_on_the_results": {"notes": ["With 2% less and more volume (steps of 0.02 in ln V), and the shape and atoms relaxed, the pressure changes by +0.29 and −0.24 GPa, which is a bulk modulus of 13.1 GPa. Each 1% of volume changes a by 0.62%, b by 0.26% and c by 0.13%, and the angles too.", "The r²SCAN+rVV10 gap changes by −50 meV when squeezed and by +47 meV when stretched, so dE/d ln V is 2.43 eV and dE/dP is −185.5 meV per GPa.", "The least direct gap changes by −52 meV when squeezed and by +49 meV when stretched, so its dE/d ln V is 2.54 eV and its dE/dP is −193.8 meV per GPa.", "The remaining notes are on the crystal's structure and ground state.", "Its volume ends 5% smaller than in the measured structure from which it began. The calculation leaves out thermal and zero-point expansion."]}, "run_times": {"this_property": ["r²SCAN+rVV10 relaxation in a fixed cell, 11 runs (60 atoms, 80 k-points): from 19 s (1 step) to 5.6 min (11 steps) on 16 vCPUs, summing to 27 min.", "r²SCAN+rVV10 single point with band energies, 3 runs (60 atoms, 25 k-points): from 22 s to 30 s (both of those: bands at 40 k-points) on 16 vCPUs (Intel Xeon), summing to 79 s.", "Together these used 7.6 vCPU-hours."]}}